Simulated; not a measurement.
{"formula": "Sr2C2I", "space_group": "P-1", "property": "Bader charges", "method": {"name": "r²SCAN+rVV10, with Bader's analysis of the density", "program": "our DFT code", "known_error": "In our tests on over 100 crystals, our DFT code's and VASP's mean charges of an element differed by 0.01 e in the median, and by about 0.3 e at most, in perchlorates, where our DFT code's match a calculation with all the electrons."}, "notes": ["Sites are numbered by element in the order of the structure's list, and are given only where an element's atoms differ by 0.05 e or more.", "A Bader charge is not an oxidation state: in a salt it's usually smaller, and in an alloy it also counts how the atoms share the space.", "Our own script averages the atoms' charges, and gives any maximum of the density on a bond between two like atoms of a non-metal or metalloid to those atoms.", "Electrons between the atoms, as in an electride, count as an atom's unless the density has a maximum there.", "The values leave out spin–orbit coupling."], "structure": {"cell": {"a": 4.413, "b": 7.677, "c": 7.975, "alpha": 78.83, "beta": 76.02, "gamma": 87.79}, "sites": [["Sr", "2i", 0.0261, 0.3458, 0.3234], ["Sr", "2i", 0.3291, 0.1183, 0.7071], ["C", "2i", 0.1282, 0.9791, 0.4491], ["C", "2i", 0.4113, 0.4364, 0.499], ["I", "2i", 0.2894, 0.7354, 0.0077]], "relaxed_in": "r²SCAN+rVV10", "starting_structure": "a calculated one from the Open Quantum Materials Database"}, "values": {"mean_charges_e": {"Sr": 1.45, "C": -1.01, "I": -0.87}, "charges_of_unlike_sites_e": {"C1": -1.05, "C2": -0.98}, "mean_basin_volumes_Å3": {"Sr": 19.9, "C": 19.5, "I": 49.7}}, "ground_state": {"method": "r²SCAN+rVV10", "program": "our DFT code", "energy_above_hull_meV_per_atom": 32, "magnetic_order": "none"}, "notes_on_the_results": {"notes": ["The remaining notes are on the crystal's structure and ground state.", "The crystal lies 32 meV per atom above another structure of this formula, one from our own calculations in space group C2/m."]}, "run_times": {"this_property": ["Our DFT code, r²SCAN+rVV10 single point with Bader charges (10 atoms, 350 k-points): 14 s on 16 vCPUs (AMD EPYC)."]}}